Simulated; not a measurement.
{"formula": "Ga3AsTeSe2", "space_group": "Cm", "property": "relaxed structure and formation energy", "method": {"name": "r²SCAN+rVV10", "program": "dft", "known_error": "On compounds with a large volume per atom in our tests, it missed measured formation enthalpies by 0.06 eV per atom and volumes by 1.7% on average. Its competing phases and elements may have used any of our builds. Put on one zero, their energies agreed within 0.13 meV per atom in nine of ten, but about one magnetic run in fifty ended in another state."}, "notes": ["A learned potential took the relaxation's first steps, and DFT finished it. No distortion of lower symmetry was looked for, except any that an order of spins or orbitals brings, so the crystal may be unstable against one.", "The values with spin–orbit coupling rest on a further run, with no atom moved. All the others leave it out.", "The hull is built from a list of measured and predicted phases of these elements, in the same method. Most of those were relaxed by a learned potential and then loosely by DFT, which in a few left the potential's cell as it was.", "A label such as Ga1 counts that element's sites, in the structure's order.", "Our list of phases has no other structure of this formula, so none was compared."], "caution": "Some of these results are doubtful; see the notes after them.", "structure": {"cell": {"a": 13.237, "b": 3.976, "c": 6.844, "beta": 98.49}, "sites": [["Ga", "2a", 0, 0, 0], ["Ga", "2a", 0.2351, 0, 0.7787], ["Ga", "2a", 0.4878, 0, 0.5057], ["As", "2a", 0.4241, 0, 0.8233], ["Te", "2a", 0.6863, 0, 0.53], ["Se", "2a", 0.1786, 0, 0.0853], ["Se", "2a", 0.9208, 0, 0.3093]], "relaxed_in": "r²SCAN+rVV10", "before_relaxation": {"source": "a calculated one, made by putting other elements into a structure from the Materials Project or the Crystallography Open Database and relaxing it with the learned potential PET-OMat", "space_group": "Cm", "cell": {"a": 13.507, "b": 4.042, "c": 6.981, "beta": 97.79}, "sites": [["Ga", "2a", 0, 0, 0], ["Ga", "2a", 0.2355, 0, 0.7751], ["Ga", "2a", 0.4913, 0, 0.5091], ["As", "2a", 0.4246, 0, 0.8249], ["Te", "2a", 0.6884, 0, 0.5274], ["Se", "2a", 0.1772, 0, 0.0802], ["Se", "2a", 0.9247, 0, 0.3147]]}}, "values": {"formation_energy_eV_per_atom": -0.527, "energy_above_hull_meV_per_atom": 27, "cohesive_energy_eV_per_atom": 3.39, "band_gap_eV": 0.45, "gap_is_direct": true, "least_direct_gap_eV": 0.45, "density_g_per_cm3": 5.31, "volume_Å3_per_atom": 25.45, "magnetic_order": "none", "formation_energy_with_spin_orbit_eV_per_atom": -0.524, "band_gap_with_spin_orbit_eV": 0.4, "least_direct_gap_with_spin_orbit_eV": 0.4, "dimensions_of_bonding": 3, "is_polar": true, "nearest_neighbours_Å": {"Ga–Se": 2.33, "Ga–As": 2.44, "Ga–Te": 2.61}, "neighbours": {"Ga1": "2 Se at 2.35 and 2.50 Å and 2 As at 2.46 Å [GaSe₂As₂ tetrahedron, angles 103 to 116°]", "Ga2": "1 Se at 2.33 Å, 1 As at 2.48 Å and 2 Te at 2.63 Å [GaSeAsTe₂ tetrahedron, angles 98 to 120°]", "Ga3": "1 As at 2.44 Å, 2 Se at 2.49 Å and 1 Te at 2.61 Å [GaAsSe₂Te tetrahedron, angles 106 to 115°]", "As": "4 Ga (1 at 2.44, 2 at 2.46 and 1 at 2.48 Å)", "Te": "3 Ga (1 at 2.61 and 2 at 2.63 Å)", "Se1": "2 Ga at 2.33 and 2.35 Å (103° apart)", "Se2": "3 Ga (2 at 2.49 and 1 at 2.50 Å)"}, "shortest_distances_of_other_pairs_Å": {"Ga–Ga": 3.66}, "lowest_mixture_of_other_formulas": [{"formula": "Ga2TeSe2", "space_group": "I4_1md", "share_of_atoms": 0.714, "formation_energy_eV_per_atom": -0.6, "structure_is_from": "the Materials Project"}, {"formula": "GaAs", "space_group": "F-43m", "share_of_atoms": 0.286, "formation_energy_eV_per_atom": -0.441, "structure_is_from": "the Materials Project"}], "energy_above_that_mixture_meV_per_atom": 27}, "notes_on_the_results": {"notes": ["With a gap as narrow as this crystal's, r²SCAN+rVV10 can put the wrong valley lowest, as it does in Ge.", "Through its 2 As and 2 Se, Ga1 shares corners with 9 Ga (Ga–Se/As–Ga 103 to 113°). Through its 1 As, 2 Te and 1 Se, Ga2 shares corners with 8 Ga (Ga–Se/Te/As–Ga 98 to 113°). Through its 1 As, 1 Te and 2 Se, Ga3 shares corners with 9 Ga (Ga–As/Se/Te–Ga 101 to 111°).", "The formation energy is relative to α-Ga, grey As, trigonal Te and trigonal Se.", "No moments survive from a start with parallel spins.", "The band gap is direct, at Γ.", "Spin–orbit coupling changes the gap by at most a third, and on average narrows the direct gaps by under a third of the least one, so the bands are taken not to be inverted by it.", "In r²SCAN+rVV10, a gap as narrow as this crystal's is often half the real one, or less."]}, "run_times": {"relaxation_and_ground_state": ["The learned potential PET-MAD, first guess at the structure, which DFT may not use (7 atoms): 10 s on 4 vCPUs (AMD EPYC).", "r²SCAN+rVV10 single point, 3 runs (7 atoms): from 9 s (80 k-points) to 26 s (240 k-points) on 4 vCPUs (AMD EPYC), summing to 52 s.", "r²SCAN+rVV10 relaxation (7 atoms, 120 k-points, 7 steps): 15 s on 16 vCPUs (AMD EPYC).", "r²SCAN+rVV10 single point with band energies (7 atoms, 128 k-points, bands at 180 k-points): 16 s on 16 vCPUs (AMD EPYC).", "r²SCAN+rVV10 single point with band energies (7 atoms, 128 k-points, bands at 15 k-points): 14 s on 4 vCPUs (AMD EPYC).", "r²SCAN+rVV10+SOC single point with band energies, 2 runs (7 atoms, 80 k-points): 11 s (with a search for the band edges over many further k-points) and 17 s (bands at 9 k-points) on 16 vCPUs (AMD EPYC).", "Together these used 21 vCPU-minutes."]}}